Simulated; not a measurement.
{"material": "P4₂/mnm IrO₂(100) on Pm-3m YAg(110)", "family": "joints between two conductors", "design": {"substrate": "YAg", "film": "IrO2", "fit": 1}, "method": "One abrupt interface between two stoichiometric slabs in vacuum, at 0 K, with the film strained to the substrate. Indices are on the axes of each space group's standard setting. Each crystal was relaxed beforehand in r²SCAN+rVV10 in VASP. The learned potential PET-MAD ranked its faces and endings, and with D3 chose the arrangement, and but for magnetic metals and some other magnets set the film's thinning and inner displacements and each slab's far face, which DFT holds as they are. r²SCAN+rVV10 in our DFT code (PAW, 480 eV, dipole correction) relaxed up to 6 Å on each side of the interface, and the same atoms of each slab alone, for up to three pairs of endings. The values are those of the pair with the highest work of separation less the cost of its two cuts, which is the potential's less what the bare slabs gain in DFT.", "check_against_measurements": {"summary": "The works were compared with published values for 30 pairs. The 6 pairs of solid elements, whose values rest on estimated surface energies, were 0.27 J/m² off (root mean square), but the 24 of a metal on a carbide, nitride or boride, mostly measured as liquid drops and then raised by 28% (the median by which the solid metals' calculated surface energies exceed their liquids' measured surface tensions), were 1.3 J/m² too high on average, and their differences hardly beat predicting none (1.15 against 1.26 J/m²). The work functions of 41 faces, nearly all of elements, were 0.31 eV off, and 0.11 eV too low on average. Works between other compounds, and the distance, are unchecked. About a fifth of the library was added after this comparison: most of its magnets, ordered alloys and semimetals, every crystal of over 24 atoms, and those with Pr, Nd or a noble gas.", "properties": {"work of separation": {"bar": "missed, with an error in a change of 1.18 J/m², against a bar of 0.45 and 1.44 for predicting no change", "least_change_taken_as_resolved": "1.45 J/m²"}, "contact potential": {"bar": "missed, with an error in a change of 0.41 eV, against a bar of 0.30 and 0.82 for predicting no change", "least_change_taken_as_resolved": "0.45 eV"}}}, "warnings": ["Nothing tests how far the two crystals would react in time, or whether this interface could be grown. Other faces, endings or oxygen contents can give very different values."], "caution": "Some of these results are doubtful; see the notes after them.", "substrate": {"formula": "YAg", "space_group": "Pm-3m", "lattice_lengths_A": [3.61, 3.61, 3.61], "face": "(110)", "cells_in_the_ending": 1, "outer_planes_before_relaxing": "YAg, YAg at 2.6 Å", "on_the_relaxed_bare_face": "each element's outermost atom lies at a depth of 0.0 Å for Y and 0.3 Å for Ag", "bare_work_function_eV": 3.4}, "film": {"formula": "IrO2", "space_group": "P4_2/mnm", "lattice_lengths_A": [4.47, 4.47, 3.159], "face": "(100)", "cells_in_the_ending": 1, "outer_planes_before_relaxing": "O, Ir at 0.9 Å, O at 1.7 Å, O at 2.2 Å", "on_the_relaxed_bare_face": "each element's outermost atom lies at a depth of 0.0 Å for O and 0.9 Å for Ir", "note": "The lattice lengths are the unstrained crystal's, and the bare levels the strained film's.", "bare_work_function_eV": 6.11}, "fit": "4 cells of IrO₂(100) on 3 of YAg(110), with [001] along [1-11], in 55.3 Å² and 102 atoms; the film is strained by −1.0% and −1.1% in the plane and +1.5% along its normal", "values": {"work_of_separation_J_per_m2": 4.41, "shortest_distance_across_A": 2.06, "contact_potential_eV": 2.71}, "standard_errors": {}, "definitions": {"work_of_separation_J_per_m2": "The energy to part the interface into two relaxed slabs, with the film still strained.", "shortest_distance_across_A": "The shortest distance between an atom of the substrate and one of the film.", "contact_potential_eV": "The film's work function less the substrate's, on the bare faces that join."}, "search": ["the learned potential PET-MAD, with D3's dispersion, relaxed 32 placings, and has a work of separation of 4.18 J/m² for this one", "YAg ends, before relaxing and in one cell of its face, in YAg, YAg at 2.6 Å", "IrO₂ ends, before relaxing and in one cell of its face, in O, Ir at 0.9 Å, O at 1.7 Å, O at 2.2 Å"], "other_endings": [], "bonding": "shortest distance across 2.06 Å (O–Y, the film's atom first); contacts within 1.17 times their covalent radii and 0.7 Å of both atoms' shortest: O–Y 14.5 per nm² at 2.06–2.42 Å, O–Ag 5.4 per nm² at 2.31–2.44 Å, Ir–Y 7.2 per nm² at 2.62–2.82 Å, Ir–Ag 3.6 per nm² at 2.78–2.89 Å", "structure": {"cell_A": [[3.61, 5.105, 0.0], [-7.22, 5.105, 0.0], [0.0, 0.0, 38.4]], "symbols": "Y Ag Y Ag Y Ag Y Ag Y Ag Y Ag Y Ag Y Ag Y Ag Y Ag Y Ag Y Ag Y Ag Y Ag Y Ag O Ir O O Ir O O Ir O O Ir O O Ir O O Ir O O Ir O O Ir O O Ir O O Ir O O Ir O O Ir O O Ir O O Ir O O Ir O O Ir O O Ir O O Ir O O Ir O O Ir O O Ir O O Ir O O Ir O O Ir O", "substrate_atoms": 30, "positions_from_the_learned_potential_A": [[-3.61, 5.1, 6.65], [-1.81, 7.65, 6.87], [-3.61, 7.65, 9.23], [-1.8, 5.1, 9.12], [-3.61, 5.11, 11.76], [-1.8, 7.66, 11.76], [-3.56, 7.71, 14.21], [-1.72, 5.16, 14.2], [-4.08, 5.11, 18.63], [-2.45, 7.64, 17.23], [-3.61, 10.21, 6.65], [-5.42, 7.65, 6.87], [-0.0, 2.55, 9.23], [-5.41, 5.1, 9.12], [0.0, 0.0, 11.76], [1.8, 2.55, 11.76], [-0.06, 2.51, 14.22], [-5.31, 5.25, 14.28], [-7.2, 5.11, 16.71], [-5.14, 7.24, 16.57], [0.0, 5.1, 6.65], [-1.81, 2.55, 6.87], [-0.0, 7.65, 9.23], [1.81, 5.1, 9.12], [-0.0, 5.11, 11.76], [-1.8, 2.55, 11.76], [-3.69, 2.66, 14.43], [1.51, 5.18, 14.49], [-0.06, 4.5, 17.22], [-2.01, 2.14, 16.75], [-4.67, 5.52, 31.75], [-3.32, 6.48, 30.74], [-3.47, 4.66, 29.9], [-4.36, 7.2, 29.29], [-6.0, 6.45, 28.47], [-2.22, 5.69, 27.62], [-4.93, 5.69, 27.03], [-3.3, 6.46, 26.18], [-3.48, 4.66, 25.35], [-4.38, 7.21, 24.74], [-6.01, 6.45, 23.92], [-2.25, 5.71, 23.06], [-4.95, 5.7, 22.47], [-3.33, 6.47, 21.62], [-3.52, 4.69, 20.75], [-4.31, 7.09, 19.93], [1.04, 1.47, 19.17], [-1.87, 5.42, 18.11], [-1.06, 2.96, 31.75], [0.28, 3.92, 30.74], [0.14, 2.1, 29.9], [-0.75, 4.65, 29.29], [-2.39, 3.9, 28.47], [1.39, 3.14, 27.62], [-1.32, 3.14, 27.03], [0.31, 3.9, 26.18], [0.13, 2.11, 25.35], [-0.77, 4.66, 24.74], [-2.41, 3.9, 23.89], [1.38, 3.14, 23.11], [-1.32, 3.14, 22.45], [0.36, 3.87, 21.64], [0.23, 2.04, 20.93], [-0.6, 4.56, 20.11], [-1.98, 3.59, 19.1], [1.25, 3.33, 18.45], [-2.87, 8.07, 31.75], [-5.13, 3.92, 30.74], [-1.66, 7.21, 29.9], [-6.16, 4.65, 29.29], [-4.2, 9.0, 28.47], [-4.03, 3.14, 27.62], [-3.12, 8.24, 27.03], [-5.11, 3.9, 26.18], [-1.67, 7.21, 25.35], [-6.18, 4.66, 24.74], [-4.2, 9.0, 23.92], [-4.06, 3.15, 23.05], [-3.16, 8.26, 22.46], [-5.14, 3.91, 21.61], [-1.75, 7.26, 20.76], [-6.06, 4.63, 19.93], [-4.17, 8.97, 19.18], [-3.73, 2.94, 18.2], [0.74, 5.52, 31.75], [-1.52, 1.37, 30.74], [1.95, 4.66, 29.9], [-2.55, 2.09, 29.29], [-0.59, 6.45, 28.47], [-0.42, 0.58, 27.62], [0.49, 5.69, 27.03], [-1.5, 1.35, 26.18], [1.94, 4.66, 25.35], [-2.57, 2.1, 24.74], [-0.6, 6.46, 23.89], [-0.43, 0.58, 23.11], [0.47, 5.69, 22.44], [-1.46, 1.31, 21.64], [2.06, 4.58, 20.86], [-2.42, 1.99, 20.12], [-0.34, 6.31, 19.21], [-0.69, 0.68, 18.52]], "relaxed_positions_A": [[-3.61, 5.1, 6.65], [-1.81, 7.65, 6.87], [-3.61, 7.65, 9.23], [-1.8, 5.1, 9.12], [-3.61, 5.11, 11.76], [-1.8, 7.66, 11.76], [-3.59, 7.7, 14.21], [-1.72, 5.19, 14.23], [-4.08, 5.08, 18.61], [-2.37, 7.54, 17.0], [-3.61, 10.21, 6.65], [-5.42, 7.65, 6.87], [-0.0, 2.55, 9.23], [-5.41, 5.1, 9.12], [0.0, 0.0, 11.76], [1.8, 2.55, 11.76], [-0.08, 2.53, 14.24], [-5.34, 5.25, 14.23], [-7.17, 5.08, 16.69], [-5.17, 7.33, 16.54], [0.0, 5.1, 6.65], [-1.81, 2.55, 6.87], [-0.0, 7.65, 9.23], [1.81, 5.1, 9.12], [0.0, 5.11, 11.76], [-1.8, 2.55, 11.76], [-3.68, 2.68, 14.47], [1.49, 5.18, 14.5], [-0.11, 4.52, 17.22], [-2.01, 2.08, 16.78], [-4.66, 5.49, 31.72], [-3.31, 6.45, 30.72], [-3.45, 4.63, 29.87], [-4.34, 7.17, 29.27], [-5.99, 6.42, 28.44], [-2.21, 5.66, 27.59], [-4.92, 5.66, 27.0], [-3.29, 6.43, 26.15], [-3.47, 4.63, 25.32], [-4.37, 7.18, 24.71], [-5.99, 6.42, 23.89], [-2.23, 5.68, 23.02], [-4.94, 5.67, 22.44], [-3.33, 6.45, 21.57], [-3.5, 4.66, 20.71], [-4.29, 7.09, 19.89], [1.05, 1.46, 19.15], [-1.88, 5.45, 18.17], [-1.05, 2.94, 31.72], [0.3, 3.9, 30.72], [0.16, 2.08, 29.87], [-0.73, 4.62, 29.27], [-2.38, 3.87, 28.44], [1.4, 3.11, 27.59], [-1.31, 3.11, 27.0], [0.32, 3.88, 26.15], [0.14, 2.08, 25.32], [-0.76, 4.63, 24.71], [-2.4, 3.88, 23.86], [1.4, 3.11, 23.09], [-1.3, 3.11, 22.44], [0.37, 3.84, 21.64], [0.26, 1.99, 20.95], [-0.58, 4.53, 20.14], [-1.97, 3.59, 19.12], [1.22, 3.32, 18.41], [-2.86, 8.04, 31.72], [-5.12, 3.9, 30.72], [-1.65, 7.18, 29.87], [-6.15, 4.62, 29.27], [-4.19, 8.98, 28.44], [-4.01, 3.11, 27.59], [-3.11, 8.21, 27.0], [-5.1, 3.88, 26.15], [-1.66, 7.19, 25.32], [-6.17, 4.63, 24.71], [-4.19, 8.97, 23.89], [-4.04, 3.12, 23.02], [-3.15, 8.24, 22.42], [-5.14, 3.89, 21.57], [-1.72, 7.21, 20.72], [-6.06, 4.61, 19.91], [-4.18, 8.96, 19.15], [-3.73, 2.93, 18.25], [0.76, 5.49, 31.72], [-1.51, 1.34, 30.72], [1.96, 4.63, 29.87], [-2.54, 2.07, 29.27], [-0.58, 6.42, 28.44], [-0.4, 0.56, 27.59], [0.5, 5.66, 27.0], [-1.49, 1.32, 26.15], [1.95, 4.63, 25.32], [-2.56, 2.08, 24.71], [-0.59, 6.43, 23.86], [-0.41, 0.55, 23.1], [0.49, 5.66, 22.42], [-1.44, 1.29, 21.64], [2.07, 4.56, 20.86], [-2.37, 1.94, 20.11], [-0.36, 6.32, 19.29], [-0.7, 0.68, 18.48]], "largest_force_eV_per_A": 0.057}, "notes_on_the_results": {"warnings": ["The joined cell has rearranged, moving an atom of Y in YAg by 1.8 Å, and another search could end elsewhere.", "The crystals have begun to react or mix, and the values include that. These atoms have lost at least half of their shortest bonds to their own crystal, and are bonded to the other: 1 Y of YAg (from Ag to O)."]}, "run_times": ["structure search with the learned potential PET-MAD and D3 (102 atoms): 233 s on 16 vCPUs (AMD EPYC).", "r²SCAN+rVV10 relaxation of a slab in our DFT code, 3 runs (30 to 102 atoms): 55 to 355 s each on 16 vCPUs (AMD EPYC).", "r²SCAN+rVV10 single point of a slab in our DFT code, 3 runs (30 to 102 atoms): 24 to 164 s each on 16 vCPUs (AMD EPYC)."]}